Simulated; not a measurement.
{"formula": "GaF3", "space_group": "R-3c", "property": "relaxed structure and ground state", "method": {"name": "rev-vdW-DF2", "program": "VASP 6.6.1", "in_general": "The crystal is relaxed with density functional theory in VASP, a plane-wave PAW code, using rev-vdW-DF2, a nonlocal van der Waals functional, with spin. DFT starts from a learned potential's guess (PET-MAD or PET-OMat) where that lies near the starting structure, and from the starting structure too where the guess goes far. A few collinear magnetic orders are tried wherever a moment survives, and the relaxation keeps the starting symmetry unless such an order lowers it. All this is at 0 K, for perfectly ordered crystals, without zero-point energy, spin–orbit coupling or a Hubbard U. VASP gives the energies, forces and stresses, and our own optimiser moves the atoms and the cell, with the stress corrected for the finite cutoff."}, "values": {"volume_Å3_per_atom": 11.67, "density_g_per_cm3": 4.51, "formation_energy_eV_per_atom": -2.677, "band_gap_eV": 4.91, "least_direct_gap_eV": 4.95, "magnetic_order": "none"}, "structure": {"cell": {"a": 4.938, "c": 13.26}, "sites": [["Ga", "6b", 0, 0, 0], ["F", "18e", 0.3704, 0, 0.25]], "relaxed_in": "rev-vdW-DF2", "starting_structure": "a measured one from the Crystallography Open Database", "before_relaxation": {"space_group": "R-3c", "cell": {"a": 5.012, "c": 12.99}, "sites": [["Ga", "6b", 0, 0, 0], ["F", "18e", 0.3924, 0, 0.25]]}}, "measured": ["Measured at an unlisted temperature: a = 5.012 Å and c = 12.990 Å (Zeitschrift für Kristallographie - New Crystal Structures 216, 18, 2001; COD 8100893). The relaxed volume is 0.9% smaller. In the measured cell, the relaxed fractional coordinates put every atom within 0.11 Å of its measured place."], "notes_on_the_results": {"notes": ["Relaxed GaF₃: space group R-3c, 8 atoms in the primitive cell, 11.67 Å³ per atom, 4.51 g/cm³", "Neighbours: Ga has 6 F at 1.91 Å [GaF₆ octahedron]. F has 2 Ga at 1.91 Å (141° apart). The shortest Ga–Ga distance is 3.61 Å.", "Formation energy: −2.677 eV per atom, from α-Ga (space group Cmce) and F₂ molecules.", "Magnetism: no moments survive from a start with parallel spins.", "Band gap (rev-vdW-DF2): 4.91 eV, indirect, from a point near k = (0.12, 0.12, 0) to Γ. The least direct gap is 4.95 eV, at Γ. Here k is in the reciprocal axes of the conventional cell."]}, "run_times": {"this_calculation": ["VASP, rev-vdW-DF2 single point, 2 runs (8 atoms): 15 s (4×4×4 k-mesh, spin-polarised, light settings) and 30 s (6×6×6 k-mesh) on 16 vCPUs.", "The learned potential PET-OMat, finite-difference Hessian to precondition DFT's relaxation (8 atoms): 13 s on 4 vCPUs (AMD EPYC).", "VASP, rev-vdW-DF2 relaxation (8 atoms, 4×4×4 k-mesh, 4 steps): 37 s on 16 vCPUs (AMD EPYC).", "VASP, rev-vdW-DF2 single point with band energies (8 atoms, 100 k-points, bands at 113 k-points): 52 s on 16 vCPUs (AMD EPYC).", "Together these used 37 vCPU-minutes."]}}